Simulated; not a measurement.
{"formula": "Ba4BiPO", "space_group": "I4mm", "property": "refractive index and optical absorption", "method": {"name": "r²SCAN with spin–orbit coupling, by independent particles, with the shift that would give HSE06's gap without the coupling, and without excitons, local fields or phonons", "program": "dft", "known_error": "In our tests it missed 15 measured gaps of compounds of Tl, Pb or Bi by 0.4 eV on average, mostly too low, and eight refractive indices were 4% too high."}, "notes": ["Each transition is smeared by 0.1 eV, which limits how well an onset is placed.", "The remaining notes are on the crystal's structure and ground state.", "The ground state's two gaps alone don't show whether spin–orbit coupling has inverted the bands.", "Without spin–orbit coupling, the gap in r²SCAN+rVV10 of a compound of Pb, Bi or Po can be far wider than the real one, as it is in PbTe and Bi₂Te₃.", "With spin–orbit coupling a gap in r²SCAN+rVV10 is usually too narrow, unless the bands are inverted, so it needn't be nearer the real one than the gap without."], "caution": "Some of these results are doubtful; see the notes after them.", "structure": {"cell": {"a": 5.148, "c": 18.263}, "sites": [["Ba", "2a", 0, 0, 0], ["Ba", "2a", 0, 0, 0.3603], ["Ba", "4b", 0, 0.5, 0.1601], ["Bi", "2a", 0, 0, 0.8055], ["P", "2a", 0, 0, 0.536], ["O", "2a", 0, 0, 0.1389]], "relaxed_in": "r²SCAN+rVV10", "starting_structure": "a calculated one from the Open Quantum Materials Database"}, "values": {"refractive_index_at_long_wavelengths": 2.88, "electronic_permittivity": 8.27, "refractive_index_at_589_nm": 3.39, "refractive_index_at_589_nm_by_polarisation": {"across c": 3.32, "along c": 3.52}, "birefringence_at_long_wavelengths": 0.085, "birefringence_at_589_nm": 0.201, "abbe_number": null, "onset_of_direct_absorption_at_1_per_μm_eV": 0.83, "onset_above_band_gap_eV": 0.09, "onset_of_direct_absorption_at_10_per_μm_eV": 2.02, "direct_absorption_at_589_nm_per_μm": 12, "efficiency_of_an_ideal_solar_cell_0.5_μm_thick_by_direct_absorption_percent": 22.3}, "ground_state": {"method": "r²SCAN+rVV10", "program": "dft", "energy_above_hull_meV_per_atom": 2, "magnetic_order": "none"}, "notes_on_the_results": {"notes": ["Every transition is moved up by 0.24 eV, which without the coupling would make the least direct gap 1.11 eV, as in HSE06. The coupling narrows r²SCAN's least direct gap by 0.37 eV, to 0.51 eV, which the shift makes 0.74 eV. It narrows r²SCAN's band gap by 0.37 eV, and the same change turns the 1.11 eV in HSE06 into 0.74 eV.", "Some polarisation reaches 1 per μm at 0.79 eV, and at 1.46 eV all of them do, a spread of 0.67 eV. By axis, it is first reached at 0.79 eV across c and 1.46 eV along c.", "Up to 8 eV, the mean ε₂, smoothed, has a peak of 8.9 at 2.7 eV.", "Light of 589 nm lies above the direct gap, so the index there is the real part of a complex one, which we haven't tested and which can change fast with the wavelength. The mean index rises by 0.1222 from 656 to 486 nm, for an Abbe number of 19.5, which doesn't count, since the crystal absorbs at or near those wavelengths.", "Sunlight (AM1.5G) offers 58.1 mA/cm² above the band gap of 0.74 eV, of which a film 500 nm thick on a mirror, with no reflection at its front, absorbs 52.4. With only the radiative loss of a perfect absorber with that gap, a film's efficiency would be 22.3%.", "Without the coupling, by the same functional and shift, absorption would reach 1 per μm at 1.15 eV, which is 0.04 eV above its band gap of 1.11 eV; the spread between polarisations would be 0.61 eV; at 589 nm the absorption would be 7.6 per μm and the index 3.36; a film's efficiency would be 31.3%.", "The coupling could be strong enough here to have inverted the bands, which this crystal's symmetry wouldn't show. If it has, this isn't an ordinary insulator's spectrum."]}, "run_times": {"this_property": ["r²SCAN single point, 2 runs (7 atoms): 9 s (75 k-points) and 12 s (147 k-points) on 4 vCPUs (AMD EPYC).", "r²SCAN single point with band energies, 2 runs (7 atoms, 100 k-points): 10 s (bands at 3 k-points) and 18 s (bands at 61 k-points) on 4 vCPUs (AMD EPYC).", "HSE06 single point (7 atoms, 64 k-points): 17 s on 16 vCPUs (AMD EPYC).", "r²SCAN+SOC single point with band energies (7 atoms, 64 k-points, with a search for the band edges over many further k-points): 14 s on 16 vCPUs (AMD EPYC).", "r²SCAN+SOC ground state and band symmetries (7 atoms, 6×6×6 k-mesh): 40 s on 16 vCPUs (AMD EPYC).", "r²SCAN+SOC single point with independent-particle optics (7 atoms, 147 k-points, 9,408-point k-mesh for the optics, 124 empty bands): 33 min on 32 vCPUs (Intel Xeon).", "r²SCAN single point with independent-particle optics (7 atoms, 147 k-points, 9,408-point k-mesh for the optics, 62 empty bands): 4.2 min on 16 vCPUs (AMD EPYC).", "r²SCAN single point with independent-particle optics (7 atoms, 147 k-points, 62 empty bands): 3.6 min on 4 vCPUs (AMD EPYC).", "Together these used 19 vCPU-hours."]}}